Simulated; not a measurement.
{"formula": "BaPt2Sb2", "space_group": "C2/m", "property": "phonon-limited electrical resistivity", "method": {"name": "An attempt at harmonic phonons and their coupling to the electrons by linear response in r²SCAN, without spin–orbit coupling", "program": "dft", "known_error": "In our tests, several metals that have been made had an imaginary phonon in PBEsol, and of the 48 that didn't, three had one in r²SCAN."}, "structure": {"cell": {"a": 6.792, "b": 6.809, "c": 10.544, "beta": 91.49}, "sites": [["Ba", "4i", 0.2452, 0, 0.2459], ["Pt", "4g", 0, 0.2126, 0], ["Pt", "4i", 0.2532, 0, 0.6198], ["Sb", "4h", 0, 0.2502, 0.5], ["Sb", "4i", 0.2769, 0, 0.8805]], "relaxed_in": "r²SCAN", "starting_structure": "a calculated one from the Open Quantum Materials Database"}, "values": {"resistivity_300K_microohm_cm": null}, "ground_state": {"method": "r²SCAN", "program": "dft", "energy_above_hull_meV_per_atom": 0, "magnetic_order": "none"}, "notes_on_the_results": {"notes": ["No value is given. In r²SCAN it has an imaginary harmonic phonon, of 1.0i meV at q = (0, 0.67, 0) in the reciprocal axes of the cell that is given, which is small enough to be an error of the meshes or the functional. In that phonon, Pt has 68% of the atoms' mean square displacement and Sb 26%. That displacement is 90% in the plane of a and c. Of the mean square motion between Pt and its nearest neighbours (Pt and Sb), 10% is along the bonds and the rest across them. The interpolated phonons have a larger imaginary one, of 1.4i meV, which may be a real instability or the interpolation's fault. No larger mesh was tried, by our limits on a calculation's memory and time. Spin–orbit coupling is left out, which may matter with Pt."]}, "run_times": {"this_property": ["r²SCAN single point (10 atoms, 48 k-points): 17 s on 4 vCPUs (Intel Xeon).", "r²SCAN single point (10 atoms, 384 k-points): 19 s on 16 vCPUs (Intel Xeon).", "r²SCAN relaxation (10 atoms, 180 k-points, 2 steps): 8 s on 16 vCPUs (Intel Xeon).", "r²SCAN DFPT electron–phonon coupling with its ground state, Boltzmann resistivity and Eliashberg equations, completed despite an imaginary phonon (10 atoms, 243 k-points, 9-point q-mesh, 4,608-point fine k- and q-mesh): 33 min on 60 vCPUs (Intel Xeon).", "Together these used 33 vCPU-hours."]}}